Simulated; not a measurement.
{"formula": "Ca3Ag3In8", "space_group": "Immm", "property": "orbital make-up of the electronic states", "method": {"name": "r²SCAN, with Löwdin's projections of the states", "program": "our DFT code", "known_error": "In our tests on 61 crystals, our DFT code and VASP agreed within 0.05 eV on a centre and 1 point on a share nine times in ten, but another choice of orbitals often changes a share by 10 to 60% of itself, and typically moves a centre by 0.1 eV, or by 0.3 for an early metal's d and 0.7 for a metal's p."}, "notes": ["Our DFT code projects the states on free atoms' orbitals, made orthogonal by Löwdin's method, and our own script averages over energy, so counts and shares are approximate.", "A shell's centre is the mean energy of the middle 80% of its filled states, over all its element's atoms, and its marks are the means around their 10% and 90% points. Its count includes its share of the bonds, so a formally empty shell has one too.", "Energies are from the Fermi level, and states are counted down to −12 eV, or −17 for In 5s and In 5p. A shell may have gaps between its marks, so its centre is a mean and needn't be a level. Weight in a distant band can pull a mark far out, and the centre too.", "Densities of states are of both spins, and are converged to about 5%, except beside narrow peaks and in dips. Those at the Fermi level are averaged over about 0.1 eV, so beside a steep edge they take in its tail.", "The rest of the states lies in shells that aren't named, such as most elements' outer s, or in no orbital, as between the atoms. Most metals' empty p shells aren't projected on, so their neighbours' counts and shares take in part of that weight.", "The empty d shell of Ca is projected on for the shares, and not for the counts.", "The d shell of Ca is wide enough to take in part of the neighbours' states, so its weight at the Fermi level can be too high.", "These states are calculated without spin–orbit coupling, which would split In 5p."], "values": {"filled_shells": {"Ag 4d": {"electrons_per_atom": 9.8, "centre_eV": -5.09, "lower_mark_eV": -5.9, "upper_mark_eV": -4.2}, "In 5s": {"electrons_per_atom": 1.2, "centre_eV": -5.8, "lower_mark_eV": -8.4, "upper_mark_eV": -1.9}, "In 5p": {"electrons_per_atom": 2.5, "centre_eV": -2.76, "lower_mark_eV": -6.8, "upper_mark_eV": -0.6}}, "states_at_the_fermi_level_per_eV_per_atom": 0.24, "mean_states_per_eV_per_atom_in_ranges_from_the_fermi_level": {"−1.5 to 0 eV": 0.43, "−0.3 to 0 eV": 0.29, "0 to 0.3 eV": 0.23, "0 to 1.5 eV": 0.33}, "shares_at_the_fermi_level_percent": {"In 5p": 58, "Ca 3d": 21, "In 5s": 8, "Ag 4d": 3, "the rest": 9}, "states_at_the_fermi_level_per_eV_per_atom_of_its_element": {"Ca 3d": 0.24, "Ag 4d": 0.036, "In 5s": 0.036, "In 5p": 0.24}}, "structure": {"cell": {"a": 4.698, "b": 10.774, "c": 13.452}, "sites": [["Ca", "2a", 0, 0, 0], ["Ca", "4i", 0, 0, 0.2988], ["Ag", "2d", 0.5, 0, 0.5], ["Ag", "4h", 0, 0.1669, 0.5], ["In", "8l", 0, 0.2914, 0.1327], ["In", "8l", 0, 0.3662, 0.3493]], "relaxed_in": "r²SCAN", "starting_structure": "a calculated one from the Alexandria database"}, "ground_state": {"method": "r²SCAN", "program": "our DFT code", "energy_above_hull_meV_per_atom": 18, "magnetic_order": "none"}, "notes_on_the_results": {"notes": ["Within 1.5 eV of the Fermi level the density of states, per eV and atom and averaged over about 0.1 eV, is highest (0.51) at −0.75 eV. It stays above half of that from −2.98 to −0.03 eV, which reaches beyond those 1.5 eV. Within 1.5 eV of the Fermi level it is lowest (0.23) at +0.15 eV."]}, "run_times": {"this_property": ["Our DFT code, r²SCAN single point with density of states, 2 runs (14 atoms, 8×8×8 k-mesh, 15×15×15 k-mesh for the density of states): 1.9 to 2.1 min each on 16 vCPUs (AMD EPYC).", "Of these, the runs added for the analysis of the shells (methods run: r²SCAN) used 34 vCPU-minutes.", "Of these, the runs added for the analysis of the Fermi level (methods run: r²SCAN) used 31 vCPU-minutes.", "A calculation may also rest on runs that weren't added for it."]}}